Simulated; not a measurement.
{"formula": "BaMnSi", "space_group": "P4/nmm", "property": "electric field gradients and quadrupole couplings", "method": {"name": "r²SCAN+rVV10", "program": "dft", "known_error": "In our tests on 74 crystals, none a known magnet or with a U, 83 quadrupole couplings lay typically 10% from the measured ones, but small ones can be far off, and in four salts with nearly degenerate d orbitals Fe's Mössbauer splittings were mostly 1.6 to 3 times too large."}, "notes": ["The gradients are for atoms at rest. Vzz is the tensor's principal value of largest size. A coupling is the size of eQVzz/h, for the isotope's tabulated quadrupole moment Q (Stone, IAEA, INDC(NDS)-0833, 2021).", "The gradients are those of the magnetic state, whose order, uneven filling of the orbitals or slight distortion can give a site a gradient or an asymmetry that the structure's symmetry forbids. Where it makes a site's atoms differ, the largest is given. An NQR line leaves out the hyperfine field of that order, which would split it.", "The remaining notes are on the crystal's structure and ground state.", "r²SCAN+rVV10 can give a metal moments that are too large, or that the real one lacks, and can choose the wrong order.", "r²SCAN's large moments on Mn made several metals' volumes over 5% too large in our tests."], "caution": "Some of these results are doubtful; see the notes after them.", "structure": {"origin_choice": 2, "cell": {"a": 4.41, "c": 7.863}, "sites": [["Ba", "2c", 0.25, 0.25, 0.3307], ["Mn", "2a", 0.75, 0.25, 0], ["Si", "2c", 0.25, 0.25, 0.8229]], "relaxed_in": "r²SCAN+rVV10", "starting_structure": "a calculated one from the Alexandria database"}, "values": {"sites": {"Ba": {"Vzz_1e21_V_per_m2": 3.39, "asymmetry": 0.0, "isotope": "137Ba", "quadrupole_coupling_size_MHz": 19.4, "highest_NQR_line_MHz": 9.68}, "Mn": {"Vzz_1e21_V_per_m2": 1.73, "asymmetry": 0.0, "Vzz_axis": "along c", "isotope": "55Mn", "quadrupole_coupling_size_MHz": 13.8, "highest_NQR_line_MHz": 4.13}, "Si": {"Vzz_1e21_V_per_m2": 0.96, "asymmetry": 0.0}}}, "ground_state": {"method": "r²SCAN+rVV10", "program": "dft", "energy_above_hull_meV_per_atom": 0, "magnetic_order": "antiferromagnetic"}, "notes_on_the_results": {"notes": ["By Löwdin's projections, Mn's d orbitals hold 5.48 electrons, and dxy + dx²−y² − (dxz + dyz)/2 − dz² is +0.05, with z along the axis of Vzz. These counts move charge from anions to cations, so they compare only between sites with like neighbours, and to about 0.03 electron. A positive imbalance makes Vzz more positive, but uneven p orbitals, which aren't counted, often outweigh it.", "At Ba and Si, a coarser mesh of k-points may change the gradient by up to a quarter, or by 0.04 × 10²¹ V/m² where it is small.", "The remaining notes are on the crystal's structure and ground state.", "The crystal's relaxation moved far from the starting structure.", "The crystal's strongest bonds, judged by their lengths, formed layers before its relaxation, and now form a three-dimensional network."]}, "run_times": {"this_property": ["r²SCAN+rVV10 single point with electric field gradients, 2 runs (12 atoms, spin-polarised): 27 s (288 k-points) and 49 s (600 k-points) on 16 vCPUs.", "r²SCAN+rVV10 single point (12 atoms, 288 k-points, spin-polarised): 23 s on 16 vCPUs (AMD EPYC).", "Together these used 26 vCPU-minutes."]}}